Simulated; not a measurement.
{"formula": "Ge3As2Te6", "space_group": "R3m", "property": "band gap", "method": {"name": "HSE06, without phonons or spin–orbit coupling, but for the values that name the coupling", "program": "dft", "known_error": "In our tests HSE06 closed several narrow gaps, of up to 0.3 eV, and an optical one of 0.75 eV. A zero can also be false where the real crystal has a lower symmetry."}, "notes": ["The calculation keeps the crystal's symmetry, so it could miss a gap that needs orbitals or charges to order, or atoms to pair."], "values": {"band_gap_eV": 0.0, "band_gap_with_spin_orbit_eV": 0.0}, "structure": {"cell": {"a": 4.1, "c": 62.439}, "sites": [["Ge", "3a", 0, 0, 0], ["Ge", "3a", 0, 0, 0.0969], ["Ge", "3a", 0, 0, 0.2733], ["As", "3a", 0, 0, 0.5476], ["As", "3a", 0, 0, 0.823], ["Te", "3a", 0, 0, 0.1855], ["Te", "3a", 0, 0, 0.3565], ["Te", "3a", 0, 0, 0.4644], ["Te", "3a", 0, 0, 0.6303], ["Te", "3a", 0, 0, 0.7403], ["Te", "3a", 0, 0, 0.9065]], "relaxed_in": "r²SCAN+rVV10", "starting_structure": "a calculated one from the Alexandria database"}, "ground_state": {"method": "r²SCAN+rVV10", "program": "dft", "energy_above_hull_meV_per_atom": 21, "band_gap_eV": 0.0, "band_gap_with_spin_orbit_eV": 0.0, "magnetic_order": "none"}, "notes_on_the_results": {"notes": ["The valence and conduction bands overlap, by at least 0.22 eV.", "When HSE06 is made self-consistent with spin–orbit coupling, any gap is still under 0.05 eV.", "The remaining notes are on the crystal's structure and ground state.", "Spin–orbit coupling takes the ground state's density of states at the Fermi level from 0.08 to 0.05 per eV per atom."]}, "run_times": {"this_property": ["HSE06 single point with band energies (11 atoms, 49 k-points, bands at 7 k-points): 2.3 min on 16 vCPUs (AMD EPYC).", "HSE06+SOC single point with band energies (11 atoms, 49 k-points, bands at 3 k-points): 7.1 min on 32 vCPUs (AMD EPYC).", "Together these used 4.4 vCPU-hours."]}}